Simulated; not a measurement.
{"formula": "Ti4MnPt5", "space_group": "Pmmm", "property": "plasma frequency and Fermi velocity", "method": {"name": "r²SCAN", "program": "The DFT code and BoltzTraP2 26.3.1", "known_error": "In our tests on 28 metals, its plasma frequencies missed the measured ones by 13% in the median and were mostly too high, most of all in the magnets Fe and FeSn, at 1.7 and 2.6 times the measured."}, "notes": ["BoltzTraP2 interpolated the bands from 621 irreducible k-points. The sums over the Fermi surface are at 300 K, without spin–orbit coupling. The plasma frequency is Drude's, unscreened. All electrons are taken to have one mean free path λ, which isn't calculated. Correlations that make electrons heavier are left out.", "These are the figures of the magnetic order that is given, and can change much with that order.", "The remaining notes are on the crystal's structure and ground state.", "r²SCAN can give a metal moments that are too large, or that the real one lacks, and can choose the wrong order."], "caution": "The crystal's structure or ground state is in some doubt; see the notes after the results.", "values": {"plasma_frequency_eV": 4.64, "rms_fermi_velocity_1e5_m_per_s": 4.58, "resistivity_times_mean_free_path_1e-16_ohm_m2": 11.4, "lowest_plasma_frequency_eV": 2.95, "highest_plasma_frequency_eV": 5.91, "resistivity_times_mean_free_path_along_best_axis_1e-16_ohm_m2": 7.44, "resistivity_times_mean_free_path_along_worst_axis_1e-16_ohm_m2": 24.9, "spin_polarisation_of_current_percent": -3}, "structure": {"cell": {"a": 2.828, "b": 3.83, "c": 14.079}, "sites": [["Ti", "2q", 0, 0, 0.1974], ["Ti", "2q", 0, 0, 0.3992], ["Mn", "1a", 0, 0, 0], ["Pt", "1h", 0.5, 0.5, 0.5], ["Pt", "2t", 0.5, 0.5, 0.0994], ["Pt", "2t", 0.5, 0.5, 0.2997]], "relaxed_in": "r²SCAN", "starting_structure": "a calculated one from the Alexandria database"}, "ground_state": {"method": "r²SCAN", "program": "dft", "energy_above_hull_meV_per_atom": 21, "magnetic_order": "ferrimagnetic", "kind_of_order_is_decided_in_this_method": false}, "repeats": [{"of": "a sum over the Fermi surface", "report": ["It gave no result. The electrons settled in another state when the bands were calculated."]}], "notes_on_the_results": {"notes": ["The plasma frequency is 5.91 eV along b, 4.56 along a and 2.95 along c, with a root mean square of 4.64.", "The resistivity times λ is 7.44 × 10⁻¹⁶ Ω m² along b, 11.3 along a and 24.9 along c, with a harmonic mean of 11.4.", "The mean plasma frequency is 3.22 eV for the majority spin and 3.33 eV for the minority spin, which add in squares. In these sums the two spins have 0.24 and 0.35 states per eV and atom, with root-mean-square velocities of 4.99 and 4.28 × 10⁵ m/s. With one relaxation time, the current's spin polarisation is 3%, in favour of the minority spin.", "The remaining notes are on the crystal's structure and ground state.", "The crystal's relaxation began in space group P4/mmm with 10 atoms in the primitive cell, and didn't keep that symmetry.", "The magnetic order is undecided, since an order that lay near or below parallel spins in rougher runs has no final run on this structure."]}, "run_times": {"this_property": ["r²SCAN single point with band energies, 6 runs (10 atoms, 594 k-points, spin-polarised): from 14 s (bands at 106 k-points) to 98 s (bands at 320 k-points) on 16 vCPUs, summing to 3.7 min.", "BoltzTraP2, band interpolation and Boltzmann transport, 3 runs (10 atoms): from 13 s (23 bands, 106 irreducible k-points) to 17 s (24 bands, 621 irreducible k-points) on 4 vCPUs (Intel Xeon), summing to 47 s.", "Together these used 63 vCPU-minutes."]}}